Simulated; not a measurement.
{"formula": "NiPd5As", "space_group": "P4/mmm", "property": "plasma frequency and Fermi velocity", "method": {"name": "r²SCAN", "program": "The DFT code and BoltzTraP2 26.3.1", "known_error": "In our tests on 28 metals, its plasma frequencies missed the measured ones by 13% in the median and were mostly too high, most of all in the magnets Fe and FeSn, at 1.7 and 2.6 times the measured."}, "notes": ["BoltzTraP2 interpolated the bands from 1160 irreducible k-points. The sums over the Fermi surface are at 300 K, without spin–orbit coupling, averaged over magnetic domains. The plasma frequency is Drude's, unscreened. All electrons are taken to have one mean free path λ, which isn't calculated. Correlations that make electrons heavier are left out.", "These are the figures of the magnetic order that is given, and can change much with that order.", "The remaining notes are on the crystal's structure and ground state.", "r²SCAN can give a metal moments that are too large, or that the real one lacks, and can choose the wrong order."], "caution": "The crystal's structure or ground state is in some doubt; see the notes after the results.", "values": {"plasma_frequency_eV": 3.45, "rms_fermi_velocity_1e5_m_per_s": 4.51, "resistivity_times_mean_free_path_1e-16_ohm_m2": 20.2, "lowest_plasma_frequency_eV": 3.33, "highest_plasma_frequency_eV": 3.51, "resistivity_times_mean_free_path_along_best_axis_1e-16_ohm_m2": 19.9, "resistivity_times_mean_free_path_along_worst_axis_1e-16_ohm_m2": 21.0}, "structure": {"cell": {"a": 3.953, "c": 6.823}, "sites": [["Ni", "1a", 0, 0, 0], ["Pd", "1c", 0.5, 0.5, 0], ["Pd", "4i", 0, 0.5, 0.2777], ["As", "1d", 0.5, 0.5, 0.5]], "relaxed_in": "r²SCAN", "starting_structure": "a calculated one from the Alexandria database"}, "ground_state": {"method": "r²SCAN", "program": "dft", "energy_above_hull_meV_per_atom": 41, "magnetic_order": "antiferromagnetic"}, "notes_on_the_results": {"notes": ["The plasma frequency is 3.51 eV in the ab plane and 3.33 along c, with a root mean square of 3.45. On their own k-mesh, these sums have 0.34 states per eV and atom at the Fermi level.", "The resistivity times λ is 19.9 × 10⁻¹⁶ Ω m² in the ab plane and 21.0 along c, with a harmonic mean of 20.2.", "The remaining notes are on the crystal's structure and ground state.", "In its magnetic order, a distortion strains the crystal by up to 0.5% and shifts atoms by up to 0.02 Å, which is averaged out in the structure that is given."]}, "run_times": {"this_property": ["r²SCAN single point with band energies, 11 runs (14 atoms, 420 k-points, spin-polarised): from 36 s (bands at 73 k-points) to 1.8 min (bands at 290 k-points) on 16 vCPUs, summing to 11 min.", "BoltzTraP2, band interpolation and Boltzmann transport, 4 runs (14 atoms, 20 bands): from 6 s (73 irreducible k-points) to 21 s (1,160 irreducible k-points) on 4 vCPUs (AMD EPYC), summing to 45 s.", "Together these used 3.1 vCPU-hours."]}}